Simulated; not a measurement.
{"formula": "CaZn2As2", "space_group": "P-3m1", "property": "effective masses", "method": {"name": "r²SCAN without spin–orbit coupling or phonons, as the bare bands' conductivity masses, averaged over each edge's carriers at 300 K", "program": "The DFT code and BoltzTraP2 26.3.1", "known_error": "In our tests against HSE06 with spin–orbit coupling, r²SCAN's mean masses were 8% off for the electrons of 12 semiconductors and 13% off for the holes of nine, which were mostly too light."}, "notes": ["A carrier's mass is the harmonic mean over directions.", "The distance to the next band is the least at one k-point, among the states within 0.1 eV of the edge.", "Spin–orbit coupling splits a degenerate valence top, and can make the holes' density-of-states mass lighter."], "structure": {"cell": {"a": 4.146, "c": 6.988}, "sites": [["Ca", "1a", 0, 0, 0], ["Zn", "2d", "1/3", "2/3", 0.3692], ["As", "2d", "1/3", "2/3", 0.7404]], "relaxed_in": "r²SCAN", "starting_structure": "a measured one from the Crystallography Open Database"}, "values": {"electron_mass_mₑ": 0.19, "electron_masses_by_direction_mₑ": {"in the ab plane": 0.13, "along c": 3.7}, "electron_density_of_states_mass_mₑ": 0.4, "effective_density_of_conduction_states_at_300_K_per_cm3": 6.4e+18, "conduction_bottom_at": "Γ", "distance_to_the_next_conduction_band_eV": 0.67, "hole_mass_mₑ": 0.34, "hole_masses_by_direction_mₑ": {"in the ab plane": 0.28, "along c": 0.59}, "hole_density_of_states_mass_mₑ": 0.63, "effective_density_of_valence_states_at_300_K_per_cm3": 1.3e+19, "valence_top_at": "Γ", "distance_to_the_next_valence_band_eV": 0.0}, "ground_state": {"method": "r²SCAN", "program": "dft", "energy_above_hull_meV_per_atom": 0, "magnetic_order": "none"}, "notes_on_the_results": {"notes": ["Two bands meet at the valence top.", "The remaining notes are on the crystal's structure and ground state.", "At its size, the gap in r²SCAN is typically 20 to 40% too narrow, by our tests, and can be under half the real one."]}, "run_times": {"this_property": ["r²SCAN single point with band energies, 6 runs (5 atoms, 243 k-points): from 7 s (bands at 69 k-points) to 15 s (bands at 320 k-points) on 4 vCPUs, summing to 71 s.", "BoltzTraP2, band interpolation and Boltzmann transport (5 atoms, 4 bands, 622 irreducible k-points): 38 s on 4 vCPUs (Intel Xeon).", "Together these used 7.3 vCPU-minutes."]}}